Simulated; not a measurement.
{"formula": "Y2O2(CN2)", "space_group": "P6_3/mmc", "property": "relaxed structure and formation energy", "method": {"name": "r²SCAN", "program": "dft", "known_error": "On compounds other than oxides and halides in our tests, it missed measured formation enthalpies by 0.06 eV per atom and volumes by 1.6% on average. Its competing phases and elements may have used any of our builds. Put on one zero, their energies agreed within 0.13 meV per atom in nine of ten, but about one magnetic run in fifty ended in another state."}, "notes": ["A learned potential took the relaxation's first steps, and DFT finished it. No distortion of lower symmetry was looked for, except any that an order of spins or orbitals brings, so the crystal may be unstable against one.", "The hull is built from a list of measured and predicted phases of these elements, in the same method. Most of those were relaxed by a learned potential and then loosely by DFT, which in a few left the potential's cell as it was.", "In our tests the cohesive energies of 22 transition metals missed by 0.4 eV per atom on average, and a compound carries its elements' errors in proportion.", "The formation energy is relative to hcp Y (ferromagnetic in r²SCAN, unlike the real metal; the moments lower that metal by about 40 meV per Y atom), graphite, O₂ molecules and N₂ molecules.", "The gap in r²SCAN is typically 20 to 30% too narrow, by our tests."], "caution": "Some of these results are doubtful; see the notes after them.", "values": {"formation_energy_eV_per_atom": -2.398, "energy_above_hull_meV_per_atom": 0, "cohesive_energy_eV_per_atom": 6.84, "band_gap_eV": 4.35, "gap_is_direct": false, "least_direct_gap_eV": 4.37, "density_g_per_cm3": 4.26, "volume_Å3_per_atom": 13.91, "magnetic_order": "none", "dimensions_of_bonding": 3, "is_polar": false, "nearest_neighbours_Å": {"C–N": 1.23, "Y–O": 2.22}, "neighbours": {"Y": "4 O (3 at 2.22 and 1 at 2.30 Å) and 3 N at 2.57 Å", "C": "2 N at 1.23 Å (180° apart)", "O": "4 Y (3 at 2.22 and 1 at 2.30 Å)", "N": "1 C at 1.23 Å and 3 Y at 2.57 Å"}, "shortest_distances_of_other_pairs_Å": {"Y–Y": 3.61}, "lowest_mixture_of_other_formulas": [{"formula": "Y2(CN2)3", "space_group": "C2/m", "share_of_atoms": 0.524, "formation_energy_eV_per_atom": -0.935, "structure_is_by_analogy": true}, {"formula": "Y2O3", "space_group": "Ia-3", "share_of_atoms": 0.476, "formation_energy_eV_per_atom": -3.871, "structure_is_from": "the Materials Project"}], "energy_above_that_mixture_meV_per_atom": -65}, "structure": {"cell": {"a": 3.707, "c": 16.368}, "sites": [["Y", "4f", "1/3", "2/3", 0.0887], ["C", "2b", 0, 0, 0.25], ["O", "4f", "1/3", "2/3", 0.5516], ["N", "4e", 0, 0, 0.175]], "relaxed_in": "r²SCAN", "before_relaxation": {"source": "a calculated one from the Materials Project", "space_group": "P6_3/mmc", "cell": {"a": 3.698, "c": 16.338}, "sites": [["Y", "4f", "1/3", "2/3", 0.0887], ["C", "2b", 0, 0, 0.25], ["O", "4f", "1/3", "2/3", 0.5517], ["N", "4e", 0, 0, 0.1749]]}}, "notes_on_the_results": {"notes": ["Through its 4 O and 3 N, Y shares edges with 9 Y. That count leaves out C.", "Another structure of this formula, one from the Materials Project in space group P-3m1, lies 1 meV per atom below the crystal, which counts as a tie, and has nearly the same volume.", "The relaxed crystal is itself among the listed phases, one from the Materials Project, and the Materials Project or the COD lists a sample in its space group.", "No moments survive from a start with parallel spins.", "The band gap is indirect, from a point near k = (0.05, 0.03, 0) to Γ. At their nearest, the two edges' k-points lie 0.14 Å⁻¹ apart. The least direct gap lies at Γ. Here k is in the reciprocal axes of the conventional cell."]}, "run_times": {"relaxation_and_ground_state": ["r²SCAN single point, 2 runs (14 atoms): 12 s (300 k-points) and 18 s (72 k-points, spin-polarised) on 4 vCPUs (Intel Xeon).", "r²SCAN relaxation (14 atoms, 72 k-points, 5 steps): 12 s on 4 vCPUs (AMD EPYC).", "r²SCAN single point with band energies, 3 runs (14 atoms, 72 k-points): from 9 s (bands at 14 k-points) to 20 s (bands at 57 k-points) on 4 vCPUs (Intel Xeon), summing to 39 s.", "Together these used 5.4 vCPU-minutes."]}}